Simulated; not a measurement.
{"formula": "Pb(OH)Cl", "space_group": "C2/m", "property": "effective masses", "method": {"name": "r²SCAN+rVV10 without spin–orbit coupling or phonons, as the bare bands' conductivity masses, averaged over each edge's carriers at 300 K", "program": "The DFT code and BoltzTraP2 26.3.1", "known_error": "Without spin–orbit coupling, masses in compounds of Tl, Pb, Bi, Po or At can be far off, and in our tests on two lead chalcogenides were about four times the measured ones or more."}, "notes": ["The layers lie in the ab plane.", "A carrier's mass is the harmonic mean over directions.", "The distance to the next band is the least at one k-point, among the states within 0.1 eV of the edge.", "Spin–orbit coupling on its heavy atoms can change the masses markedly.", "Coordinates of k are in the reciprocal axes of the conventional cell.", "The remaining notes are on the crystal's structure and ground state.", "The gap in r²SCAN+rVV10 is typically 20 to 30% too narrow, by our tests.", "With spin–orbit coupling a gap in r²SCAN+rVV10 is usually too narrow, so it needn't be nearer the real one than the gap without."], "structure": {"cell": {"a": 10.811, "b": 3.996, "c": 7.202, "beta": 117.46}, "sites": [["Pb", "4i", 0.1716, 0, 0.2379], ["O", "4i", 0.2002, 0, 0.5875], ["H", "4i", 0.1177, 0, 0.6078], ["Cl", "4i", 0.4334, 0, 0.1928]], "relaxed_in": "r²SCAN+rVV10", "starting_structure": "a measured one from the Crystallography Open Database"}, "values": {"electron_mass_mₑ": 0.46, "electron_masses_by_direction_mₑ": {"along a": 0.3, "along b": 0.41, "normal to the ab plane": 1.5}, "electron_mass_within_layers_mₑ": 0.34, "electron_density_of_states_mass_mₑ": 0.8, "effective_density_of_conduction_states_at_300_K_per_cm3": 1.8e+19, "conduction_bottom_at": "near k = (1.03, 0, −0.35)", "distance_to_the_next_conduction_band_eV": 0.4, "hole_mass_mₑ": 1.3, "hole_masses_by_direction_mₑ": {"along a": 0.55, "along b": 4.2, "normal to the ab plane": 5.4}, "hole_mass_within_layers_mₑ": 0.98, "hole_density_of_states_mass_mₑ": 3.1, "effective_density_of_valence_states_at_300_K_per_cm3": 1.3e+20, "valence_top_at": "near k = (1.03, 0, −0.35)", "distance_to_the_next_valence_band_eV": 0.34}, "ground_state": {"method": "r²SCAN+rVV10", "program": "dft", "energy_above_hull_meV_per_atom": 0, "magnetic_order": "none"}, "run_times": {"this_property": ["r²SCAN+rVV10 single point with band energies, 2 runs (8 atoms, 72 k-points): 5 s (bands at 2 k-points) and 9 s (bands at 119 k-points) on 4 vCPUs.", "r²SCAN+rVV10 single point with band energies, 4 runs (8 atoms, 72 k-points): from 5 s (bands at 251 k-points) to 7 s (bands at 320 k-points) on 16 vCPUs (AMD EPYC), summing to 25 s.", "BoltzTraP2, band interpolation and Boltzmann transport (8 atoms, 4 bands, 617 irreducible k-points): 11 s on 4 vCPUs (AMD EPYC).", "Together these used 8.3 vCPU-minutes."]}}